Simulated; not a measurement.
{"formula": "Mn7O12", "space_group": "Im-3", "property": "optical response and colour of a metal", "method": {"name": "r²SCAN+U (U = 1.7 eV on Mn)", "program": "dft", "known_error": "In our tests on 21 metals, its reflectance near 633 nm missed the measured one by 4 percentage points in the median, but by 19 to 28 in copper, TiN and AuAl₂, and in an earlier test by 38 in VN."}, "notes": ["The spectrum is that of independent particles, without local fields or spin–orbit coupling. The free electrons' damping isn't calculated, but taken as 0.1 eV. The transitions between bands are smeared by 0.1 eV, and their lifetimes, which would smooth peaks and dips, are left out.", "A reflectance is a flat surface's at normal incidence, and the colour is that of its mirror reflection in daylight. They and ε are means over polarisations. The film is free-standing and has that mean ε, and the sunlight is AM1.5G. The sphere is far smaller than the wavelength, and a value for a range is a mean over photon energy.", "These are the figures of the magnetic order that is given, and can change much with that order. The plasma energy and colour can be far off if the moments are false.", "The lowest plasmon is taken as the first energy at which ε₁ rises through zero with an ε₂ under 2, or under 5 if that zero is sharp.", "The remaining notes are on the crystal's structure and ground state.", "r²SCAN+U can choose the wrong magnetic order, or give one to a crystal that really has none."], "caution": "The crystal's structure or ground state is in some doubt; see the notes after the results.", "structure": {"cell": {"a": 7.247}, "sites": [["Mn", "6b", 0, 0.5, 0.5], ["Mn", "8c", 0.25, 0.25, 0.25], ["O", "24g", 0, 0.1881, 0.3148]], "relaxed_in": "r²SCAN+U (U = 1.7 eV on Mn)", "starting_structure": "a calculated one from the Materials Project"}, "values": {"unscreened_plasma_energy_of_free_electrons_eV": 2.01, "lowest_plasmon_eV": null, "interband_onset_eV": null, "reflectance_percent": {"450 nm": 28, "550 nm": 22, "633 nm": 25, "650 nm": 25}, "permittivity_at_633_nm": {"ε1": 6.5, "ε2": 4.4}, "interband_ε2": {"0.5 eV": 2.6, "0.75 eV": 1.4, "1 eV": 2.1, "1.25 eV": 3.5, "1.5 eV": 4.2, "2 eV": 4.3, "3 eV": 6.3, "5 eV": 7.1}, "colour_CIELAB": {"L*": 55, "a*": 6, "b*": -8, "C*": 10}, "sunlight_absorbed_by_an_opaque_piece_percent": 75, "daylight_through_a_10_nm_film_percent": 66, "absorption_of_a_small_sphere_in_water_um2_per_um3": {"400 to 700 nm": 8.5, "700 to 1350 nm": 5.1}, "mean_interband_ε2_from_800_to_2500_nm": 2.6}, "ground_state": {"method": "r²SCAN+U", "program": "dft", "energy_above_hull_meV_per_atom": 41, "magnetic_order": "ferromagnetic", "kind_of_order_is_decided_in_this_method": false}, "notes_on_the_results": {"notes": ["The mean ε₁ first rises through zero at 0.76 eV, but with an ε₂ of 2.2 that is too damped to count as a plasmon. With such a loss a zero counts only if its width is under a fifth of its energy, and this one's width is 0.16 eV, which depends on the assumed damping. The mean ε has no plasmon up to 24 eV.", "Up to 8 eV, the mean ε₂ of the transitions between bands has local peaks of 4.4 at 1.4 eV and 9.0 at 4.2 eV. It is already over 1 at 0.3 eV, the lowest energy that is looked at, so no onset is given.", "Between 0.5 and 5 eV, a small sphere of it in water absorbs with its most prominent peak at 0.67 eV, where its cross-section for each volume is 25 μm² per μm³ and ε is −3.1 + 2.8i. By 5 eV that cross-section has risen further, to 50. The sphere's plasmon needs ε₁ near −3.5 and a small ε₂.", "The remaining notes are on the crystal's structure and ground state.", "The crystal comes out as a metal with its U, which suits insulators: a U favours moments, and an order of charges or orbitals that would open a gap can be missed."]}, "run_times": {"this_property": ["r²SCAN+U single point with independent-particle optics (19 atoms, 8×8×8 k-mesh, 205 bands, k·p interpolation between the k-points, spin-polarised): 63 s on 16 vCPUs (AMD EPYC)."]}}